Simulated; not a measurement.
{"formula": "TiVWMn", "space_group": "F-43m", "property": "magnetic ground state among collinear orders", "method": {"name": "r²SCAN", "program": "dft", "known_error": "On metals of V to Ni other than oxides and halides in our tests, it told rightly whether a magnet has a net moment or is an antiferromagnet in 82 of 96, made strong magnets' net moments 14% too large on average, and gave moments to 13 of 22 that have no magnetic order. Its competing phases and elements may have used any of our builds. Put on one zero, their energies agreed within 0.13 meV per atom in nine of ten, but about one magnetic run in fifty ended in another state."}, "notes": ["The moments are spins alone, and a site's is that within a sphere whose radius is about 0.4 of its atom's shortest bond.", "The values with spin–orbit coupling rest on a further run, with no atom moved and the spins started along c. All the others leave it out.", "Moments that are too large can reverse the polarisation's sign, as they do in iron.", "In our tests r²SCAN made most magnetic metals' net moments too large, a few by over half. A weak moment can be several times too large, and even a large one may not be real."], "caution": "Some of these results are doubtful; see the notes after them.", "structure": {"cell": {"a": 6.071}, "sites": [["Ti", "4a", 0, 0, 0], ["V", "4c", 0.25, 0.25, 0.25], ["W", "4b", 0.5, 0.5, 0.5], ["Mn", "4d", 0.75, 0.75, 0.75]], "relaxed_in": "r²SCAN", "starting_structure": "a calculated one from the Alexandria database"}, "values": {"magnetic_order": "ferromagnetic", "kind_of_order_is_decided_in_this_method": true, "net_moment_μB_per_formula_unit": 1.77, "magnetisation_T": 0.37, "site_moments_μB": {"Ti": -0.1, "V": 1.19, "W": -0.35, "Mn": 1.01}, "spin_polarisation_at_fermi_level_percent": -76, "with_spin_orbit": {"sizes_of_spin_moments_μB": {"V": 1.18, "W": 0.35, "Mn": 1.01}, "net_spin_moment_μB_per_formula_unit": 1.76}, "without_it_on_the_same_k_points": {"sizes_of_spin_moments_μB": {"V": 1.19, "W": 0.35, "Mn": 1.01}, "net_spin_moment_μB_per_formula_unit": 1.77}, "list_of_orders": [{"order": "parallel spins", "energy_meV_per_magnetic_atom": 0}, {"order": "spins opposed in half of the Mn–V pairs at 3.04 Å (0.9 μB on V)", "energy_meV_per_magnetic_atom": 32}, {"order": "spins opposed in 1/3 of the Mn–V pairs at 3.04 Å (0.6 μB on V and 1.2 μB on Mn)", "energy_meV_per_magnetic_atom": 33}, {"order": "no moments", "energy_meV_per_magnetic_atom": 52}]}, "ground_state": {"method": "r²SCAN", "program": "dft", "energy_above_hull_meV_per_atom": 126}, "notes_on_the_results": {"notes": ["By their coarse meshes of k-points, the list's energies can be several meV off.", "The polarisation is averaged over about 0.1 eV, and is negative since it favours the minority spin.", "The opposed moments on W are too small to count in the order's name, and over 0.5 μB they would make it ferrimagnetic.", "This is the lowest state found from 15 collinear starts. The list's distances and energies, per V or Mn atom, are from rougher runs with fewer k-points, on the structure relaxed from parallel spins. With the two compared states relaxed and with the full k-points, the best other state lies 34 meV per V or Mn atom higher."]}}